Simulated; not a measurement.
{"formula": "LiCu(SO4)F", "space_group": "C2/c", "property": "band gap and magnetic moments under pressure", "method": {"name": "r²SCAN, from cells of slightly less and more volume with the shape and atoms relaxed, at 0 K", "program": "dft", "known_error": "In our tests of r²SCAN on nine mostly stiff crystals without moments, the gap's dE/d ln V was on average 1.0 eV from the measured one and its dE/dP 7 meV per GPa, though a soft crystal's error per GPa can be many times that, and those tests say nothing of a magnet's slopes."}, "notes": ["The remaining notes are on the crystal's structure and ground state.", "r²SCAN can choose the wrong magnetic order, or give one to a crystal that really has none."], "caution": "The crystal's structure or ground state is in some doubt; see the notes after the results.", "structure": {"cell": {"a": 12.795, "b": 6.103, "c": 10.077, "beta": 117.19}, "sites": [["Li", "8f", 0.0445, 0.2313, 0.4947], ["Cu", "8f", 0.1417, 0.0982, 0.8318], ["S", "8f", 0.1707, 0.412, 0.2923], ["O", "8f", 0.0852, 0.4474, 0.1378], ["O", "8f", 0.1402, 0.2188, 0.3577], ["O", "8f", 0.1759, 0.4023, 0.8907], ["O", "8f", 0.209, 0.1224, 0.6935], ["F", "8f", 0.0275, 0.0866, 0.902]], "relaxed_in": "r²SCAN", "starting_structure": "a calculated one from the Materials Project"}, "values": {"gap_slope_with_pressure_meV_per_GPa": -33.8, "gap_slope_with_log_volume_eV": 1.8, "least_direct_gap_slope_with_log_volume_eV": 1.87, "log_moment_slope_with_log_volume": 0.01, "hydrostatic_bulk_modulus_GPa": 53.3}, "ground_state": {"method": "r²SCAN", "program": "dft", "energy_above_hull_meV_per_atom": 4, "band_gap_eV": 1.61, "magnetic_order": "antiferromagnetic"}, "notes_on_the_results": {"notes": ["With 2% less and more volume (steps of 0.02 in ln V), and the shape and atoms relaxed, in the same magnetic order, the pressure changes by +1.17 and −0.96 GPa, which is a bulk modulus of 53.3 GPa. Each 1% of volume changes a by 0.24%, b by 0.09% and c by 0.51%, and the angles too.", "The r²SCAN gap changes by −38 meV when squeezed and by +34 meV when stretched, so dE/d ln V is 1.80 eV and dE/dP is −33.8 meV per GPa.", "The least direct gap changes by −40 meV when squeezed and by +35 meV when stretched, so its dE/d ln V is 1.87 eV and its dE/dP is −35.1 meV per GPa.", "The integral of the spin density's size, which is 0.13 μB per atom, changes by −0.02% when squeezed and by +0.01% when stretched, so d ln m/d ln V is 0.01.", "The remaining notes are on the crystal's structure and ground state.", "Without a U, the gap in r²SCAN of a compound with moments on an open d shell can be several times too narrow."]}, "run_times": {"this_property": ["r²SCAN relaxation in a fixed cell, 9 runs (64 atoms, 60 k-points, spin-polarised): from 3.9 min (2 steps) to 8.9 min (7 steps) on 16 vCPUs (AMD EPYC), summing to 62 min.", "r²SCAN single point with band energies, 3 runs (64 atoms, 60 k-points, bands at 48 k-points, spin-polarised): 2.2 to 3.6 min each on 16 vCPUs (AMD EPYC), summing to 9.2 min.", "Together these used 19 vCPU-hours."]}}